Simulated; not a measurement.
{"formula": "LaTa3O9", "space_group": "Pnma", "property": "point defect", "of": {"defect": "La vacancy"}, "method": {"name": "HSE06 supercell at one k-point, with the atoms held where r²SCAN left them after a search in PBEsol, and corrected for its size", "program": "VASP 6.6.1, with our DFT code for the band gap and the permittivities, and pydefect 0.10.1 for the correction", "known_error": "This sort of defect wasn't checked systematically, but donors' levels deeper than 0.1 eV were 0.3 eV from measured ones on average, and anion vacancies' 0.5 eV."}, "notes": ["Charges from +3 to −3 were calculated, in a supercell of 104 atoms whose images lie 10.1 Å apart. There, at one mean-value k-point, away from Γ, VASP relaxed 56 defect structures with PBEsol, and then, with r²SCAN, the best at each charge that the defect held. A relaxation stops, often at its first step in the second functional, once it is predicted to gain under 4 meV more in the first or 8 meV in the second, and that gain is counted. One that runs out of steps may have up to 50 meV left. The size correction (after Kumagai and Oba) uses a static permittivity taken as 30 to over 200 by axis. In our DFT code's perturbation theory with r²SCAN a polar vibration is too near zero in frequency to fix the permittivity, and that vibration is taken as real and very soft.", "Only the nearest neighbours are listed, so longer bonds may be left out.", "In such a compound of Ta, HSE06's gap may be too wide as well as too narrow, and the levels' depths err with it.", "The remaining notes are on the crystal's structure and ground state.", "In a wide-gap oxide of Ti, V, Nb, Ta, Mo or W, the gap in r²SCAN is typically 0 to 15% below the measured edge of absorption, by our tests."], "caution": "Some of these results are doubtful; see the notes after them.", "values": {"host_band_gap_eV": 4.29, "stable_charges": [3, 2, 1, -1, -3], "further_charges_may_be_stable": true, "transition_levels": [{"charges": "+3/+2", "above_valence_band_eV": 0.04, "below_conduction_band_eV": 4.26}, {"charges": "+2/+1", "above_valence_band_eV": null, "below_conduction_band_eV": null}, {"charges": "+1/-1", "above_valence_band_eV": 1.13, "below_conduction_band_eV": 3.17}, {"charges": "-1/-3", "above_valence_band_eV": 1.23, "below_conduction_band_eV": 3.07}]}, "structure": {"cell": {"a": 6.589, "b": 7.685, "c": 12.528}, "sites": [["La", "4c", 0.0486, 0.25, 0.5231], ["Ta", "4a", 0, 0, 0], ["Ta", "8d", 0.2188, 0.0022, 0.2836], ["O", "4c", 0.1918, 0.25, 0.3186], ["O", "4c", 0.2938, 0.25, 0.7959], ["O", "4c", 0.4364, 0.25, 0.5204], ["O", "8d", 0.0271, 0.0327, 0.1565], ["O", "8d", 0.0899, 0.017, 0.6657], ["O", "8d", 0.2165, 0.5278, 0.4568]], "relaxed_in": "r²SCAN", "starting_structure": "a measured one from the Crystallography Open Database"}, "ground_state": {"method": "r²SCAN", "program": "our DFT code", "energy_above_hull_meV_per_atom": 0, "magnetic_order": "none"}, "notes_on_the_results": {"notes": ["VASP then ran HSE06 on eight of the defect's structures and on the perfect cell, with the atoms held. Those are the states that were stable in r²SCAN or might become so, and the hybrid hasn't tested any other charge. The valence-band top is the perfect cell's highest level, moved by r²SCAN's step from its k-point to the true top, and the gap of 4.3 eV is HSE06's by our DFT code. These values leave out spin–orbit coupling, which narrows the ground state's gap by 0.03 eV.", "A hybrid can put a charge's structures and spins in another order than r²SCAN does, and tends to favour bonds between anions. So any other one that r²SCAN had relaxed was to be repeated too, if by r²SCAN's differences of energy it would come within 0.2 eV of being stable in HSE06, or within 0.8 eV where it has more such bonds than r²SCAN's choice. None came so near.", "As the Fermi level rises through the gap, the defect's charge goes from +3 to +2, then +1, then −1, then −3. (+3/+2) lies 0.04 eV above the valence-band top and 4.26 eV below the conduction-band bottom. (+1/−1) lies 1.13 eV above the valence-band top and 3.17 eV below the conduction-band bottom. It takes more than one electron at once (negative U), and there the charge 0 lies 0.45 eV higher. (−1/−3) lies 1.23 eV above the valence-band top and 3.07 eV below the conduction-band bottom. It takes more than one electron at once (negative U), and there the charge −2 lies 0.25 eV higher.", "At a charge of −3, its 9 nearest O (at first 2.46 to 2.82 Å away) move by up to 0.4 Å outwards. At a charge of −1, one O atom nearby moves 1.0 Å, and then has 1 O at 1.48 Å, while one other O atom moves 0.6 Å. At a charge of +1, one O atom nearby moves 1.5 Å, and then has 2 O at 1.45 to 1.48 Å, while one other O atom moves 0.9 Å towards the site. At a charge of +2, with one unpaired electron and 72% of the atoms' spin on one O, one O atom nearby moves 1.6 Å, and then has 2 O at 1.46 Å, while one other O atom moves 0.9 Å towards the site. At a charge of +3, one O atom nearby moves 2.0 Å towards the site, and then has 2 O at 1.47 to 1.50 Å, and 5 atoms have between them formed 3 O–O bonds of 1.46 to 1.50 Å.", "At a charge of 0, HSE06 leaves a force of 2.0 eV/Å, net of any in the perfect cell, on an atom of a localised state that misses being stable by 0.45 eV, so that state might gain up to some tenths of an eV by relaxing.", "At a charge of −1 or above, the vacancy's holes can bond the anions around it in many ways. So further starting structures brought those anions together, or moved one towards the empty site. The most promising new structures, if any, were also relaxed in r²SCAN, and count where it finds them clearly lower. A still lower one isn't ruled out. That near the valence-band top, and at so high a charge, (+3/+2) may not lie in the gap at all, given the error of the correction for the cell's size.", "The study in r²SCAN has these doubts, which the hybrid hasn't tested. With the Fermi level at the valence-band top, Ta on La's site and a distant vacancy of Ta together cost 0.7 eV less, so there this vacancy may turn into such a pair.", "Another form of this crystal is 4 meV per atom lower, so this one may be unstable to a distortion that this supercell can't hold.", "Separate calculations, on this crystal or similar ones, suggest that, at a charge of +2, the vacancy may have a lower structure than this search found, in which an atom of another element has left its own site for the empty one. So the values that this is estimated to change most aren't given, and others may be off by some tenths of an eV. The other values and notes are for the structures that were found, which may persist behind a barrier that wasn't calculated."]}, "run_times": {"this_property": ["Our DFT code, r²SCAN single point (52 atoms, 18 k-points): 13 s on 16 vCPUs (AMD EPYC).", "Our DFT code, HSE06 single point (52 atoms, 8 k-points): 3.9 min on 16 vCPUs (AMD EPYC).", "Our DFT code, r²SCAN single point with band energies (52 atoms, 32 k-points, bands at 4 k-points): 14 s on 16 vCPUs (AMD EPYC).", "Our DFT code, r²SCAN DFPT Γ-point phonons, permittivity and Born charges with their ground state (52 atoms, 18 k-points, further k-points of its own for the field's response): 5.3 min on 16 vCPUs (AMD EPYC).", "Our DFT code, r²SCAN DFPT Γ-point phonons with their ground state (52 atoms, 72 k-points): 11 min on 16 vCPUs (AMD EPYC).", "pydefect, finite-size charge corrections, 76 runs: 2 to 11 s each on 4 vCPUs, summing to 4.3 min.", "Its runs, timed or not, include those on the perfect crystal, and the semilocal search for the defect's structures."]}}